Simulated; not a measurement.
{"formula": "Pd9Cu2Bi", "space_group": "P4/mmm", "property": "orbital make-up of the electronic states", "method": {"name": "r²SCAN, with Löwdin's projections of the states", "program": "our DFT code", "known_error": "In our tests on 61 crystals, our DFT code and VASP agreed within 0.05 eV on a centre and 1 point on a share nine times in ten, but another choice of orbitals often changes a share by 10 to 60% of itself, and typically moves a centre by 0.1 eV, or by 0.3 for an early metal's d and 0.7 for a metal's p."}, "notes": ["Our DFT code projects the states on free atoms' orbitals, made orthogonal by Löwdin's method, and our own script averages over energy, so counts and shares are approximate.", "A shell's centre is the mean energy of the middle 80% of its filled states, over all its element's atoms, and its marks are the means around their 10% and 90% points. Its count includes its share of the bonds, so a formally empty shell has one too.", "Energies are from the Fermi level, and states are counted down to −12 eV, or −17 for Bi 6s and Bi 6p. A shell may have gaps between its marks, so its centre is a mean and needn't be a level. Weight in a distant band can pull a mark far out, and the centre too.", "Densities of states are of both spins, and are converged to about 5%, except beside narrow peaks and in dips. Those at the Fermi level are averaged over about 0.1 eV, so beside a steep edge they take in its tail.", "The rest of the states lies in shells that aren't named, such as most elements' outer s, or in no orbital, as between the atoms. Most metals' empty p shells aren't projected on, so their neighbours' counts and shares take in part of that weight.", "These states are calculated without spin–orbit coupling, which would split Bi 6p."], "values": {"filled_shells": {"Pd 4d": {"electrons_per_atom": 9.3, "centre_eV": -2.64, "lower_mark_eV": -4.6, "upper_mark_eV": -0.7}, "Cu 3d": {"electrons_per_atom": 9.8, "centre_eV": -2.08, "lower_mark_eV": -3.6, "upper_mark_eV": -0.9}, "Bi 6s": {"electrons_per_atom": 1.7, "centre_eV": -11.31, "lower_mark_eV": -12.7, "upper_mark_eV": -2.2}, "Bi 6p": {"electrons_per_atom": 2.9, "centre_eV": -4.66, "lower_mark_eV": -6.2, "upper_mark_eV": -1.5}}, "states_at_the_fermi_level_per_eV_per_atom": 0.85, "mean_states_per_eV_per_atom_in_ranges_from_the_fermi_level": {"−1.5 to 0 eV": 1.62, "−0.3 to 0 eV": 0.82, "0 to 0.3 eV": 0.72, "0 to 1.5 eV": 0.37}, "shares_at_the_fermi_level_percent": {"Pd 4d": 83, "Bi 6p": 4, "Cu 3d": 4, "the rest": 9}, "states_at_the_fermi_level_per_eV_per_atom_of_its_element": {"Pd 4d": 0.94, "Cu 3d": 0.18, "Bi 6s": 0.048, "Bi 6p": 0.36}}, "structure": {"cell": {"a": 4.001, "c": 11.368}, "sites": [["Pd", "1a", 0, 0, 0], ["Pd", "2e", 0, 0.5, 0.5], ["Pd", "2g", 0, 0, 0.3419], ["Pd", "4i", 0, 0.5, 0.1826], ["Cu", "2h", 0.5, 0.5, 0.3439], ["Bi", "1c", 0.5, 0.5, 0]], "relaxed_in": "r²SCAN", "starting_structure": "a calculated one from the Alexandria database"}, "ground_state": {"method": "r²SCAN", "program": "our DFT code", "energy_above_hull_meV_per_atom": 33, "magnetic_order": "none"}, "notes_on_the_results": {"notes": ["Within 1.5 eV of the Fermi level the density of states, per eV and atom and averaged over about 0.1 eV, is highest (2.20) at −0.75 eV. Within 1.5 eV of the Fermi level it is lowest (0.21) at +1.05 eV."]}, "run_times": {"this_property": ["Our DFT code, r²SCAN single point with density of states (12 atoms, 243 k-points, 1,536-point k-mesh for the density of states): 26 s on 16 vCPUs (AMD EPYC)."]}}